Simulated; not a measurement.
{"title": "On β-ZrF₄(-111), Al(CH₃)₃ hands one CH₃ to one Zr atom, and leaves with one of the surface's halogen atoms", "sort": "barrier of a ligand exchange", "process": "A model of a step in thermal atomic layer etching. Materials and reagents are varied systematically, so this pair needn't be a known or workable etch.", "equation": "F* + Al(CH₃)₃ → CH₃* + AlF(CH₃)₂", "notation": "A star marks what is bound to the surface. Each gas is the one written molecule, though some would condense or form dimers, as those of Al and Ga do strongly.", "surface": "β-ZrF₄(-111). The reacting atom is one of the top Zr atoms, chosen for its low coordination. It starts with 6 F as neighbours, of which 1 F is terminal. Only paths that hand the ligand to that atom were searched.", "series": [{"series": "On fluorides and fluorinated surfaces, Al(CH₃)₃ hands one CH₃ to a metal atom, and leaves with one of the surface's halogen atoms", "what_changes": "the surface", "here": "β-ZrF₄(-111)"}, {"series": "On surfaces of ZrF₄, Al(CH₃)₃ hands one CH₃ to a metal atom, and leaves with one of the surface's halogen atoms", "what_changes": "the face or the site", "here": "β-ZrF₄(-111)"}, {"series": "On β-ZrF₄(-111), a reagent hands one CH₃ to one Zr atom, and leaves with one of the surface's halogen atoms", "what_changes": "the reagent", "here": "Al(CH₃)₃"}, {"series": "On β-ZrF₄(-111), M(CH₃)₃ hands one CH₃ to one Zr atom, and leaves with one of the surface's halogen atoms", "what_changes": "the central atom M", "here": "Al"}, {"series": "On β-ZrF₄(-111), Al(CH₃)₂L hands one L to one Zr atom, and leaves with one of the surface's halogen atoms", "what_changes": "the ligand L", "here": "CH₃"}, {"series": "On β-ZrF₄(-111), AlL₃ hands one L to one Zr atom, and leaves with one of the surface's halogen atoms", "what_changes": "the ligand L", "here": "CH₃"}], "method": {"slab": "The slab was cut from the crystal, at r²SCAN+rVV10's lattice, as a stoichiometric and nonpolar one whose ending the learned potential PET-MAD chose. Both its sides were relaxed in r²SCAN+rVV10 before its lowest atoms were held. For this record DFT relaxed all but the 40 held atoms of the slab's 135 (Zr₂₇F₁₀₈), in a periodic cell of 12.59 by 15.35 Å at 112° (1.80 nm²) that is 27.5 Å high.", "dft": "Plane-wave PAW DFT, with a cutoff of 570 eV (around which the plane waves fade out), the Γ point alone, Gaussian smearing of 0.02 eV and a dipole correction. Each gas is one molecule in a box, at the same cutoff. Structures were converged on r²SCAN+rVV10's own forces, to 0.03 eV/Å unless a doubt says otherwise, by our optimiser, in which a learned potential only chooses the next point. Each energy is then a single point with a search for lower electronic states, magnetic ones included. The values in HSE06-D3(BJ), rev-vdW-DF2, RPBE and ωB97M-V are such single points on r²SCAN+rVV10's structures, and not those methods' own minima or saddles. RPBE has no dispersion term, so can put a state that dispersion binds, as it does a large adsorbed molecule, far too high.", "search": "Paths were searched with the potential PET-MAD (PET-MAD-S 1.6, learned from r²SCAN without spin), with D3(BJ) added. From 45 choices of reacting atoms it relaxed 224 poses with the bonds half made, tried to climb from 44 of them to saddles, and drove the bonds from 20 other starts, and found 13 paths, repeats included. The choices were of these sorts: Al goes to a terminal F of the same Zr atom; Al goes to a terminal F that isn't bonded to that Zr atom; Al goes to a bridging F of the same Zr atom. 3 of the lowest paths were then tried in DFT. The record gives one that runs downhill from the gas if there is one, and otherwise the lowest, preferring those without side reactions. Each saddle has a negative curvature in DFT, and was followed down on both sides. A lower path, or another reaction altogether, may exist. Any barrier between the gas and the path's start wasn't searched for in DFT. Where a path's products lie above its saddle, it was ranked mostly by their energy in the potential. The potential also searched for deeper bound states, from about 30 starts in which the ligand had already passed.", "zero_point_terms": "They are harmonic, from the vibrations of 20 atoms at and around the reacting bonds, with all the others held.", "warnings": "The optimiser's points go through the program's interface for dynamics, which can warn of a trajectory's energy whenever the search jumps to an unrelated structure. A real change of electronic state at a given structure shows against its single point, and is then listed as a doubt."}, "known_errors": ["This sort missed our check against the temperatures at which chlorosilanes begin to exchange Cl for F on fluoride powders, which tests only an order. Over 14 cases, the path's highest point over the free reagent in r²SCAN+rVV10 put 16 of 22 like pairs (73%) in the measured order, where the mark was 75% and chance gives 50%. No other reagent or sort of surface was tested. Si(CH₃)₄, which doesn't react, lay above SiCl₄ on 5 of the 5 fluorides that have both values, where the mark was 5 of 6. No single step's measured barrier was found.", "A search with twice the effort and another seed led DFT to a highest saddle or a product over 0.1 eV lower in 8 of 28 repeated cases (by up to 1.19 eV), and to another sort of outcome in 3. On bare oxides alone, it found a lower one in 4 of 7. A finer k-mesh changed 14 cases' energies by 0.003 eV on average (0.4% of their mean size), and by at most 0.01.", "Molecules and crystals passed our check of the changes between like cases, against measured or tabulated enthalpies, which include the vibrations that these energies lack. r²SCAN+rVV10's mean errors, with their shares of the enthalpies' mean size, were 0.17 eV (5%) for 19 sublimations of halides, 0.10 eV (9%) for 13 gaseous dimers and adducts, 0.31 eV (33%) for 9 gas reactions that each exchange two to four F for Cl (half of it from InF₃ alone) and 0.33 eV (35%) for 4 reactions that form gaseous acetylacetonates. In the first two groups its values mostly lie above the enthalpies. On r²SCAN+rVV10's structures the four shares were 4, 8, 50 and 52% in HSE06-D3(BJ); 11, 10, 39 and 46% in rev-vdW-DF2; 43, 42, 41 and 53% in RPBE; 4, 5, 35 and 24% in ωB97M-V.", "Energies are electronic ones, extrapolated to no smearing, with no zero-point, thermal or entropy terms and no spin–orbit coupling. They hold for this slab and coverage, and the slab's size wasn't varied for this case."], "doubts": ["Some of these results are doubtful; see the notes after them."], "reacting_bonds": {"site_and_mechanism": "Al goes to a terminal F of the same Zr atom", "bonds_to_form": ["C145–Zr17", "Al136–F112"], "bonds_to_break": ["Al136–C145"], "bonds_free_to_break_or_stay": ["F112–Zr17"]}, "outcome": "Two saddles were found on the path. This path's largest rise is from the path's end to the products apart. Off this path, a larger rise is the leaving molecule's desorption (with any later settling of the surface), after the exchange, from the most strongly bound state that a separate search found.", "values": [{"quantity": "barrier", "definition": "The energy of saddle 1 less that of the adsorbed complex. It's the path's largest rise from a minimum to a later saddle. The path itself starts 0.19 eV above the latter, and no barrier between those two was calculated. Each method takes its own largest such value, among the sound states that it calculated, so in RPBE it's from the adsorbed complex to saddle 2.", "eV": {"r²SCAN+rVV10": 0.3, "HSE06-D3(BJ)": 0.34, "rev-vdW-DF2": 0.32, "RPBE": 0.61, "ωB97M-V": 0.35}, "agreement": "The slab's 4 methods with dispersion span 0.05 eV, or 17% of r²SCAN+rVV10's value.", "zero_point_term_to_add_eV": {"r²SCAN+rVV10": 0.0}}, {"quantity": "saddle's energy from the gas", "definition": "The energy of saddle 1 less that of the reactants apart. It's negative where the saddle lies below the gas's level. Each method takes its own largest such value, among the sound states that it calculated, so in RPBE it's from the reactants apart to saddle 2.", "eV": {"r²SCAN+rVV10": -0.53, "HSE06-D3(BJ)": -0.5, "rev-vdW-DF2": -0.31, "RPBE": 0.75, "ωB97M-V": -0.48}, "agreement": "The slab's 4 methods with dispersion agree on the sign, and span 0.22 eV, or 42% of r²SCAN+rVV10's value. RPBE, without dispersion, has the opposite sign to r²SCAN+rVV10.", "zero_point_term_to_add_eV": {"r²SCAN+rVV10": 0.05}}, {"quantity": "reverse barrier", "definition": "The energy of saddle 1 less that of the path's end. It's the largest such rise on the way back from the path's end. Each method takes its own largest such value, among the sound states that it calculated, so in RPBE it's from the path's end to saddle 2.", "eV": {"r²SCAN+rVV10": 0.71, "HSE06-D3(BJ)": 0.6, "rev-vdW-DF2": 0.56, "RPBE": 0.68, "ωB97M-V": 0.72}, "agreement": "The slab's 4 methods with dispersion span 0.16 eV, or 23% of r²SCAN+rVV10's value.", "zero_point_term_to_add_eV": {"r²SCAN+rVV10": -0.04}}, {"quantity": "largest rise", "definition": "Each method's own largest rise from one state to a later one, between the reactants and the products, among the path's states that it calculated. In r²SCAN+rVV10 it's from the path's end to the products apart.", "eV": {"r²SCAN+rVV10": 1.57, "HSE06-D3(BJ)": 1.44, "rev-vdW-DF2": 1.23, "RPBE": 0.75, "ωB97M-V": 1.53}, "agreement": "The slab's 4 methods with dispersion span 0.34 eV, or 22% of r²SCAN+rVV10's value.", "zero_point_term_to_add_eV": {"r²SCAN+rVV10": -0.11}}, {"quantity": "adsorption energy", "definition": "The energy of intermediate 1 less that of the reactants apart. It's negative where the gas binds. That state is a chemically bound adduct, with Al136–F112 formed. Only places near the reacting sites were searched.", "eV": {"r²SCAN+rVV10": -0.87, "HSE06-D3(BJ)": -0.75, "rev-vdW-DF2": -0.55, "RPBE": 0.31, "ωB97M-V": -0.78}, "agreement": "The slab's 4 methods with dispersion agree on the sign, and span 0.32 eV, or 37% of r²SCAN+rVV10's value. RPBE, without dispersion, has the opposite sign to r²SCAN+rVV10.", "zero_point_term_to_add_eV": {"r²SCAN+rVV10": 0.11}}, {"quantity": "reaction energy", "definition": "The energy of the products apart less that of the reactants apart. It's negative where the step releases energy. The surface after was relaxed from this path's end, and may not be in its lowest form.", "eV": {"r²SCAN+rVV10": 0.33, "HSE06-D3(BJ)": 0.34, "rev-vdW-DF2": 0.36, "RPBE": 0.47, "ωB97M-V": 0.33}, "agreement": "The slab's 4 methods with dispersion agree on the sign, and span 0.03 eV, or 9% of r²SCAN+rVV10's value. RPBE, without dispersion, has the same sign as r²SCAN+rVV10.", "zero_point_term_to_add_eV": {"r²SCAN+rVV10": -0.02}}, {"quantity": "reaction energy before anything leaves", "definition": "The energy of the path's end less that of the reactants apart.", "eV": {"r²SCAN+rVV10": -1.24, "HSE06-D3(BJ)": -1.1, "rev-vdW-DF2": -0.87, "RPBE": 0.07, "ωB97M-V": -1.2}, "agreement": "The slab's 4 methods with dispersion agree on the sign, and span 0.37 eV, or 30% of r²SCAN+rVV10's value. RPBE, without dispersion, has the opposite sign to r²SCAN+rVV10.", "zero_point_term_to_add_eV": {"r²SCAN+rVV10": 0.09}}, {"quantity": "desorption energy of what leaves", "definition": "The energy of the products apart less that of the path's end. It includes the surface's relaxation afterwards, and no barrier to it was searched for.", "eV": {"r²SCAN+rVV10": 1.57, "HSE06-D3(BJ)": 1.44, "rev-vdW-DF2": 1.23, "RPBE": 0.4, "ωB97M-V": 1.53}, "agreement": "The slab's 4 methods with dispersion agree on the sign, and span 0.34 eV, or 22% of r²SCAN+rVV10's value. RPBE, without dispersion, has the same sign as r²SCAN+rVV10.", "zero_point_term_to_add_eV": {"r²SCAN+rVV10": -0.11}}, {"quantity": "energy of the deepest bound state that a separate search found", "definition": "From the reactants apart. The potential proposed it, and DFT relaxed it. The way into it wasn't calculated. In it the exchange is done, and the molecule that is to leave is still adsorbed. It has the bonds Zr17–F112 2.11, Zr17–C145 2.18, F112–Al136 1.80, F120–Al136 1.84, Al136–C137 1.93 and Al136–C141 1.95 Å.", "eV": {"r²SCAN+rVV10": -1.67, "HSE06-D3(BJ)": -1.55, "rev-vdW-DF2": -1.25, "RPBE": -0.05, "ωB97M-V": -1.64}, "agreement": "The slab's 4 methods with dispersion agree on the sign, and span 0.42 eV, or 25% of r²SCAN+rVV10's value. RPBE, without dispersion, has the same sign as r²SCAN+rVV10."}, {"quantity": "rise from that state", "definition": "The energy of the leaving gas and the surface after the step, less that state's. It is the leaving molecule's desorption (with any later settling of the surface), after the exchange, from the most strongly bound state that a separate search found. It matters only if the molecule reaches that state. The other values count from the path's own states.", "eV": {"r²SCAN+rVV10": 2.01, "HSE06-D3(BJ)": 1.88, "rev-vdW-DF2": 1.61, "RPBE": 0.52, "ωB97M-V": 1.97}, "agreement": "The slab's 4 methods with dispersion span 0.40 eV, or 20% of r²SCAN+rVV10's value."}], "rate_constants": {"about": "log₁₀ of rates in s⁻¹ over one saddle at one site, by harmonic transition-state theory. Each takes its method's energies, and r²SCAN+rVV10's quantum vibrations of the atoms that the zero-point terms cover, with those under 50 cm⁻¹ raised to that. The spread is that of the methods with dispersion. It isn't the whole error, since tunnelling, other paths, anharmonic motion and the other atoms' entropy are left out. None is given where a barrier is too low for the theory, or from a molecule that the method binds by under 3kT. They haven't been checked against measurements, and aren't rates of growth or etching.", "tables": [{"of": "From the gas over saddle 1. It's for a free site and an ideal gas at 1 Torr, and holds while adsorbed molecules mostly desorb again. None is given where they would mostly fill the site. The products lie above this saddle, so the whole step can be far slower. In RPBE another of the path's rises is larger, so there the step can be slower than this.", "rates": [{"celsius": 150, "log10_per_second": {"r²SCAN+rVV10": null, "HSE06-D3(BJ)": 4.8, "rev-vdW-DF2": 2.5, "RPBE": -5.4, "ωB97M-V": 4.5}}, {"celsius": 250, "log10_per_second": {"r²SCAN+rVV10": 4.1, "HSE06-D3(BJ)": 3.8, "rev-vdW-DF2": 2.0, "RPBE": -4.4, "ωB97M-V": 3.6}, "spread_in_decades": 2.1}, {"celsius": 350, "log10_per_second": {"r²SCAN+rVV10": 3.4, "HSE06-D3(BJ)": 3.2, "rev-vdW-DF2": 1.7, "RPBE": -3.7, "ωB97M-V": 3.0}, "spread_in_decades": 1.7}]}, {"of": "From the adsorbed complex over saddle 1. The molecule can desorb instead, so this doesn't rank gases by how readily they react. The products lie above this saddle, so the whole step can be far slower.", "rates": [{"celsius": 150, "log10_per_second": {"r²SCAN+rVV10": 8.9, "HSE06-D3(BJ)": 8.4, "rev-vdW-DF2": 8.6, "RPBE": null, "ωB97M-V": 8.3}, "spread_in_decades": 0.6}, {"celsius": 250, "log10_per_second": {"r²SCAN+rVV10": 9.6, "HSE06-D3(BJ)": 9.2, "rev-vdW-DF2": 9.4, "RPBE": null, "ωB97M-V": 9.1}, "spread_in_decades": 0.5}, {"celsius": 350, "log10_per_second": {"r²SCAN+rVV10": 10.0, "HSE06-D3(BJ)": 9.7, "rev-vdW-DF2": 9.9, "RPBE": null, "ωB97M-V": 9.7}, "spread_in_decades": 0.3}]}, {"of": "Backwards from the path's end over saddle 1. The molecule can desorb instead, so this doesn't rank gases by how readily they react. In RPBE another of the path's rises is larger, so there the step can be slower than this.", "rates": [{"celsius": 150, "log10_per_second": {"r²SCAN+rVV10": 5.7, "HSE06-D3(BJ)": 7.1, "rev-vdW-DF2": 7.5, "RPBE": 10.8, "ωB97M-V": 5.6}, "spread_in_decades": 1.9}, {"celsius": 250, "log10_per_second": {"r²SCAN+rVV10": 7.3, "HSE06-D3(BJ)": 8.4, "rev-vdW-DF2": 8.8, "RPBE": 11.4, "ωB97M-V": 7.2}, "spread_in_decades": 1.6}, {"celsius": 350, "log10_per_second": {"r²SCAN+rVV10": 8.4, "HSE06-D3(BJ)": 9.3, "rev-vdW-DF2": 9.6, "RPBE": 11.8, "ωB97M-V": 8.3}, "spread_in_decades": 1.3}]}]}, "notes": ["The potential also found a route to the products apart with no saddle, whose top it puts at -0.1 eV, so the gas may be able to leave without crossing this one.", "The bond Al136–F112 is already made at the path's start, so the reagent is chemically bound there, and any barrier to that bond's forming is unknown."], "states": {"about": "All of these are r²SCAN+rVV10's, unless a key names another method. An atom's number is its place in the cell, and a bonded neighbour is any atom within about 1.3 times the sum of the covalent radii, which at a saddle can be a mere contact. Energies count from the surface before the step, with any arriving gas far away. An imaginary wavenumber is from DFT's curvature along a direction that the optimiser's model gave, so its size is a lower limit. Stiff vibrations are the harmonic ones above 1300 cm⁻¹, of the atoms around the reacting bonds alone. A slab's gap and edges are those of the whole thin slab at its k-points, surface states and underside included, so they aren't the material's own. Where a molecule has no bound empty level, its LUMO is a state of its box. The dipole is the whole cell's, and is positive where its positive end is on top.", "in_order": [{"state": "the surface before the step", "is": "a minimum", "lengths_Å": {"F112–Zr17": 1.88}, "bonded_neighbours_Å": {"Zr17": "F112 1.88, F49 1.99, F70 2.06, F61 2.09, F73 2.10, F77 2.11", "F112": "Zr17 1.88"}, "bader_charges_e": {"Zr17": 2.89, "F112": -0.66}, "gap_eV": {"r²SCAN+rVV10": 5.53, "HSE06-D3(BJ)": 7.03}, "band_edges_from_the_vacuum_eV": {"r²SCAN+rVV10": {"highest_filled": -10.1, "lowest_empty": -4.57}, "HSE06-D3(BJ)": {"highest_filled": -11.23, "lowest_empty": -4.21}}, "dipole_e_Å": 0.5}, {"state": "the arriving gas", "is": "a molecule of AlC₃H₉", "lengths_Å": {"Al136–C145": 1.95}, "bonded_neighbours_Å": {"Al136": "C137 1.95, C141 1.95, C145 1.95", "C145": "H148 1.09, H146 1.09, H147 1.10, Al136 1.95"}, "bader_charges_e": {"Al136": 2.35, "C145": -0.75}, "homo_lumo_gap_eV": {"r²SCAN+rVV10": 5.76, "HSE06-D3(BJ)": 6.42}}, {"state": "the adsorbed complex", "is": "a minimum off the path, the lowest that was found with the gas whole (but for the path's own adduct), which may lie at another site", "energy_eV": -0.83, "lengths_Å": {"Al136–C145": 1.99, "Al136–F113": 2.0, "Al136–Zr21": 3.87}, "bonded_neighbours_Å": {"Zr21": "8 F at 1.97 to 2.39", "F113": "Zr21 1.97, Al136 2.00", "Al136": "C141 1.96, C137 1.97, C145 1.99, F113 2.00", "C145": "H148 1.09, H146 1.09, H147 1.10, Al136 1.99"}, "bader_charges_e": {"Zr21": 2.93, "F113": -0.77, "Al136": 2.41, "C145": -0.69, "sum over the atoms from the gas": 0.06}, "gap_eV": {"r²SCAN+rVV10": 1.34, "HSE06-D3(BJ)": 2.3}, "dipole_e_Å": 0.14, "other_bonds_since_the_reactants": "F113–Al136 formed"}, {"state": "the path's start", "is": "a minimum", "energy_eV": -0.64, "lengths_Å": {"C145–Zr17": 4.26, "Al136–F112": 2.07, "Al136–C145": 1.96, "F112–Zr17": 1.95}}, {"state": "saddle 1", "is": "a saddle", "energy_eV": -0.53, "lengths_Å": {"C145–Zr17": 3.37, "Al136–F112": 1.99, "Al136–C145": 1.98, "F112–Zr17": 1.98}, "angles_deg": {"Al136–C145–Zr17": 74, "F112–Zr17–C145": 59, "C145–Al136–F112": 94, "Zr17–F112–Al136": 118}, "imaginary_wavenumber_per_cm": 73, "bonded_neighbours_Å": {"Zr17": "F49 1.93, F112 1.98, F61 2.07, F70 2.08, F77 2.08, F73 2.11", "F112": "Zr17 1.98, Al136 1.99", "Al136": "C141 1.95, C137 1.97, C145 1.98, F112 1.99", "C145": "H148 1.09, H146 1.09, H147 1.10, Al136 1.98"}, "bader_charges_e": {"Zr17": 2.9, "F112": -0.79, "Al136": 2.41, "C145": -0.74}, "gap_eV": {"r²SCAN+rVV10": 1.71, "HSE06-D3(BJ)": 2.69}, "dipole_e_Å": 0.28}, {"state": "intermediate 1", "is": "a minimum", "energy_eV": -0.87, "lengths_Å": {"C145–Zr17": 2.46, "Al136–F112": 1.81, "Al136–C145": 2.11, "F112–Zr17": 2.09}, "bonded_neighbours_Å": {"Zr17": "F49 2.04, F70 2.08, F112 2.09, F61 2.10, F77 2.11, F73 2.13, C145 2.46", "F112": "Al136 1.81, Zr17 2.09", "Al136": "F112 1.81, C141 1.94, C137 1.95, C145 2.11", "C145": "H148 1.09, H146 1.09, H147 1.10, Al136 2.11, Zr17 2.46"}, "bader_charges_e": {"Zr17": 2.83, "F112": -0.83, "Al136": 2.43, "C145": -0.76}, "gap_eV": {"r²SCAN+rVV10": 2.71, "HSE06-D3(BJ)": 3.73}, "dipole_e_Å": 0.87}, {"state": "saddle 2", "is": "a saddle", "energy_eV": -0.69, "lengths_Å": {"C145–Zr17": 2.3, "Al136–F112": 1.79, "Al136–C145": 2.48, "F112–Zr17": 2.14}, "angles_deg": {"Al136–C145–Zr17": 81, "F112–Zr17–C145": 73, "C145–Al136–F112": 74, "Zr17–F112–Al136": 105}, "imaginary_wavenumber_per_cm": 120, "bonded_neighbours_Å": {"Zr17": "F49 2.06, F70 2.08, F61 2.11, F77 2.13, F112 2.14, F73 2.14, C145 2.30", "F112": "Al136 1.79, Zr17 2.14", "Al136": "F112 1.79, C141 1.93, C137 1.95, C145 2.48", "C145": "H148 1.09, H146 1.10, H147 1.10, Zr17 2.30, Al136 2.48"}, "bader_charges_e": {"Zr17": 2.78, "F112": -0.84, "Al136": 2.43, "C145": -0.55}, "gap_eV": {"r²SCAN+rVV10": 2.98, "HSE06-D3(BJ)": 3.98}, "dipole_e_Å": 1.0}, {"state": "the path's end", "is": "a minimum", "energy_eV": -1.24, "lengths_Å": {"C145–Zr17": 2.2, "Al136–F112": 1.8, "Al136–C145": 3.7, "F112–Zr17": 2.15}, "bonded_neighbours_Å": {"Zr17": "F70 2.10, F61 2.12, F49 2.14, F77 2.15, F112 2.15, F73 2.25, C145 2.20", "F112": "Al136 1.80, Zr17 2.15", "Al136": "F112 1.80, F110 1.84, C141 1.93, C137 1.95", "C145": "H148 1.09, H147 1.09, H146 1.10, Zr17 2.20"}, "bader_charges_e": {"Zr17": 2.71, "F112": -0.85, "Al136": 2.46, "C145": -0.44}, "gap_eV": {"r²SCAN+rVV10": 2.8, "HSE06-D3(BJ)": 3.84}, "dipole_e_Å": 0.85, "other_bonds_since_the_reactants": "F110–Al136 formed"}, {"state": "the surface after the step", "is": "a minimum", "lengths_Å": {"C145–Zr17": 2.18}, "stiff_vibrations_per_cm": [1392, 1412, 2969, 3069, 3106], "bonded_neighbours_Å": {"Zr17": "F49 1.98, F70 2.07, F73 2.10, F61 2.14, F77 2.16, C145 2.18", "C145": "H148 1.09, H147 1.09, H146 1.10, Zr17 2.18"}, "bader_charges_e": {"Zr17": 2.73, "C145": -0.53}, "gap_eV": {"r²SCAN+rVV10": 3.21, "HSE06-D3(BJ)": 4.28}, "band_edges_from_the_vacuum_eV": {"r²SCAN+rVV10": {"highest_filled": -7.51, "lowest_empty": -4.31}, "HSE06-D3(BJ)": {"highest_filled": -8.21, "lowest_empty": -3.94}}, "dipole_e_Å": 0.75}, {"state": "the leaving gas", "is": "a molecule of AlC₂H₆F", "lengths_Å": {"Al136–F112": 1.66}, "bonded_neighbours_Å": {"F112": "Al136 1.66", "Al136": "F112 1.66, C141 1.94, C137 1.94"}, "bader_charges_e": {"F112": -0.89, "Al136": 2.41}, "homo_lumo_gap_eV": {"r²SCAN+rVV10": 6.15, "HSE06-D3(BJ)": 6.69}}]}, "structures": {"about": "Positions in Å of the reacting groups and the atoms that hold them, with the vacuum along +z. The minima and saddles are r²SCAN+rVV10's. The slab is periodic in its plane, so two bonded atoms may be printed a cell apart.", "the path's start": "Zr17 1.20 2.75 14.71; F49 -0.34 1.58 14.79; F61 -0.10 4.34 14.36; F70 2.54 1.19 14.58; F73 2.80 4.05 14.37; F77 0.96 2.79 12.66; F110 3.66 5.91 15.86; F112 1.20 3.38 16.56; Al136 0.33 4.86 17.72; C137 0.44 6.43 16.51; H138 0.80 7.30 17.07; H139 1.13 6.30 15.67; H140 -0.54 6.71 16.09; C141 1.60 4.79 19.20; H142 1.34 5.50 19.99; H143 1.65 3.80 19.67; H144 2.62 5.04 18.88; C145 -1.43 3.99 17.82; H146 -1.41 3.06 18.39; H147 -2.16 4.64 18.32; H148 -1.85 3.75 16.84", "saddle 1": "Zr17 1.16 2.76 14.78; F49 -0.34 1.54 14.80; F61 -0.11 4.35 14.42; F70 2.50 1.19 14.52; F73 2.73 4.09 14.30; F77 0.94 2.75 12.71; F110 3.68 5.86 15.86; F112 1.88 3.08 16.60; Al136 0.74 4.08 17.88; C137 0.83 5.92 17.17; H138 1.69 6.48 17.56; H139 0.88 5.99 16.08; H140 -0.07 6.47 17.47; C141 1.58 3.63 19.58; H142 1.05 4.08 20.42; H143 1.60 2.55 19.77; H144 2.61 3.98 19.63; C145 -0.92 3.11 17.41; H146 -0.87 2.02 17.52; H147 -1.61 3.45 18.19; H148 -1.46 3.31 16.48", "saddle 2": "Zr17 1.14 2.72 14.80; F49 -0.50 1.49 14.58; F61 -0.14 4.34 14.35; F70 2.40 1.10 14.51; F73 2.54 4.18 14.10; F77 0.83 2.72 12.69; F110 3.73 5.55 15.89; F112 2.66 3.10 16.25; Al136 2.01 4.42 17.26; C137 1.02 5.97 16.63; H138 1.50 6.86 17.06; H139 1.01 6.11 15.55; H140 -0.01 5.96 16.97; C141 2.74 4.20 19.04; H142 2.10 4.65 19.80; H143 2.90 3.16 19.30; H144 3.71 4.71 19.11; C145 0.11 2.87 16.85; H146 0.14 1.78 17.03; H147 0.34 3.28 17.85; H148 -0.93 3.14 16.66", "the path's end": "Zr17 1.07 2.71 14.86; F49 -0.56 1.37 14.48; F61 -0.10 4.42 14.42; F70 2.41 1.11 14.58; F73 2.61 4.21 14.21; F77 0.77 2.72 12.74; F110 3.79 5.55 15.96; F112 2.47 3.19 16.42; Al136 2.93 4.67 17.33; C137 1.39 5.84 17.55; H138 1.73 6.86 17.72; H139 0.75 5.86 16.65; H140 0.74 5.58 18.39; C141 4.30 4.17 18.60; H142 3.90 3.58 19.43; H143 5.08 3.57 18.13; H144 4.78 5.05 19.04; C145 -0.13 2.69 16.70; H146 0.14 1.73 17.17; H147 0.13 3.49 17.40; H148 -1.20 2.69 16.52", "the deeper bound state": "Zr17 1.08 2.61 14.85; F49 -0.75 1.63 14.60; F61 -0.19 4.31 14.35; F70 2.66 1.19 14.51; F73 2.74 3.92 14.37; F77 0.84 2.76 12.69; F112 0.94 1.07 16.28; F120 0.95 -0.98 14.52; Al136 0.80 -0.72 16.34; C137 2.37 -1.23 17.34; H138 3.31 -0.82 16.95; H139 2.26 -0.84 18.36; H140 2.51 -2.31 17.44; C141 -1.02 -1.27 16.76; H142 -1.44 -1.94 16.00; H143 -1.06 -1.82 17.70; H144 -1.72 -0.43 16.86; C145 1.10 3.79 16.69; H146 1.23 4.86 16.54; H147 0.16 3.59 17.22; H148 1.92 3.41 17.31"}, "notes_on_the_results": {"doubts": ["The highest saddle lies 0.9 eV above the top of the potential's best path. Either the potential is that far off here, or DFT has lost a lower route."]}, "run_times": ["search for a molecule's low forms with the learned potential OrbMol-v2, 2 runs (10 to 13 atoms): 18 s each on 8 vCPUs (AMD EPYC).", "search for the step's paths with the learned potential PET-MAD and D3(BJ) (148 atoms): 12,102 s on 16 vCPUs (AMD EPYC).", "r²SCAN+rVV10 relaxation, with the learned potential PET-MAD choosing the steps, 13 runs (135 to 148 atoms): 48 to 759 s each on 16 vCPUs (AMD EPYC, Intel Xeon).", "r²SCAN+rVV10 single point, with a search for lower electronic states, 18 runs (135 to 148 atoms): 111 to 542 s each on 16 vCPUs (AMD EPYC, AMD EPYC 9755, Intel Xeon, Intel Xeon 6975P-C).", "r²SCAN+rVV10 relaxation of a molecule in the DFT code, with the learned potential PET-MAD choosing the steps, 3 runs (10 to 13 atoms): 21 to 46 s each on 8 vCPUs (AMD EPYC, Intel Xeon).", "r²SCAN+rVV10 single point of a molecule in the DFT code, with a search for lower electronic states, 5 runs (10 to 13 atoms): 26 to 57 s each on 8 vCPUs (AMD EPYC, Intel Xeon).", "r²SCAN+rVV10 search for saddles and their ends in the DFT code, with the learned potential PET-MAD choosing the steps (148 atoms): 4,416 s on 16 vCPUs (Intel Xeon).", "rev-vdW-DF2 single point of a molecule in the DFT code, with a search for lower electronic states, 4 runs (10 to 13 atoms): 19 to 37 s each on 8 vCPUs (AMD EPYC, Intel Xeon).", "RPBE single point of a molecule in the DFT code, with a search for lower electronic states, 4 runs (10 to 13 atoms): 11 to 19 s each on 8 vCPUs (AMD EPYC, Intel Xeon).", "HSE06-D3(BJ) single point of a molecule in the DFT code, with a search for lower electronic states, 4 runs (10 to 13 atoms): 29 to 46 s each on 8 vCPUs (AMD EPYC, Intel Xeon).", "ωB97M-V single point of a molecule in the DFT code, with a search for lower electronic states, 2 runs (10 to 13 atoms): 114 to 118 s each on 8 vCPUs (AMD EPYC, Intel Xeon).", "rev-vdW-DF2 single point, with a search for lower electronic states, 4 runs (135 to 148 atoms): 48 to 125 s each on 16 vCPUs (AMD EPYC, Intel Xeon).", "RPBE single point, with a search for lower electronic states, 4 runs (135 to 148 atoms): 36 to 154 s each on 16 vCPUs (AMD EPYC).", "HSE06-D3(BJ) single point, with a search for lower electronic states, 2 runs (135 to 138 atoms): 593 to 883 s each on 16 vCPUs (AMD EPYC, Intel Xeon).", "ωB97M-V single point, with a search for lower electronic states (135 atoms): 2,100 s on 16 vCPUs (AMD EPYC).", "rev-vdW-DF2 single points on 6 structures in the DFT code, with a search for lower electronic states (148 atoms): 1,774 s on 16 vCPUs (Intel Xeon).", "RPBE single points on 6 structures in the DFT code, with a search for lower electronic states (148 atoms): 544 s on 16 vCPUs (AMD EPYC).", "HSE06-D3(BJ) single points on 6 structures in the DFT code, with a search for lower electronic states (148 atoms): 140 s on one H100.", "ωB97M-V single points on 6 structures in the DFT code, with a search for lower electronic states (148 atoms): 399 s on one H100.", "r²SCAN+rVV10 force constants by finite differences in the DFT code, 7 runs (135 to 148 atoms): 915 to 5,972 s each on 16 vCPUs (AMD EPYC, Intel Xeon).", "r²SCAN+rVV10 force constants by finite differences in the DFT code, 2 runs (10 to 13 atoms): 439 to 507 s each on 8 vCPUs (AMD EPYC, Intel Xeon).", "search for bound states with the learned potential PET-MAD and D3(BJ) (148 atoms): 464 s on 16 vCPUs (AMD EPYC).", "HSE06-D3(BJ) single point, with a search for lower electronic states (148 atoms): 36 s on one H100.", "ωB97M-V single point, with a search for lower electronic states, 2 runs (135 to 148 atoms): 58 to 75 s each on one H100.", "HSE06-D3(BJ) single point, with a search for lower electronic states (135 atoms): 21 s on one H200.", "search for low forms with the learned potential PET-MAD and D3(BJ) (138 atoms): 1,819 s on 16 vCPUs (AMD EPYC).", "a run of the DFT code that needed more memory (138 atoms): 960 s on 16 vCPUs (AMD EPYC).", "ωB97M-V single point, with a search for lower electronic states (138 atoms): 2,432 s on 32 vCPUs (AMD EPYC 9755).", "r²SCAN+rVV10 relaxation of a molecule in the DFT code, with the learned potential OrbMol-v2 choosing the steps, 2 runs (10 to 13 atoms): 20 to 28 s each on 16 vCPUs (AMD EPYC).", "a run of the DFT code that needed more memory, 2 runs (10 to 13 atoms): 31 to 49 s each on 8 vCPUs (AMD EPYC).", "ωB97M-V single point of a molecule in the DFT code, with a search for lower electronic states, 2 runs (10 to 13 atoms): 19 s each on one H200."]}